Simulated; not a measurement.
{"property": "formation energy and charge levels of a defect in a 2D semiconductor or insulator", "host": "monolayer WSe₂ (2H)", "formula": "WSe2", "defect": "Ga on a site of Se", "symbol": "Ga_Se", "series": ["Atoms on a site of Se, in monolayer WSe₂, with what is put in changing", "Monolayers with Ga on the site of an anion, with the host changing"], "method": "Plane-wave PAW DFT in our DFT code, on a free-standing monolayer that repeats only in its plane, with no symmetry and no vibrations. r²SCAN+rVV10 made 85 rough relaxations in a cell of 48 sites at one k-point, from different sites, remade bonds, random moves and net spins, and from the lowest neutral shapes among 120 relaxations in the learned potential PET-MAD and in another. r²SCAN+rVV10 relaxed the lowest few at each charge in the main cell of 108 sites at Γ, and HSE06, which has no dispersion here, relaxed the lowest few of those, and each charge's shape at the next. r²SCAN+rVV10 also tried HSE06's lowest. rev-vdW-DF2 relaxed only r²SCAN+rVV10's lowest, or failing that HSE06's. Each of these three functionals has its own lattice, which is held. Forces were brought under 0.025 eV/Å. The charges from −2 to +2 were tried. The screened hybrid is a single point on HSE06's structure. It is r²SCAN with a share of exact exchange that follows the sheet's calculated screening, from 6% at short range to 100% at long range. Spin–orbit coupling is only in the values that name it, which are single points with any moment along the normal. Each listed charge's lowest state in the main cell was tested by our DFT code's search for lower electronic states. A charged cell is corrected to a lone defect by our own form of the dielectric-slab correction (after Komsa and others, Phys. Rev. X 4, 031044), with r²SCAN+rVV10's static polarisabilities and the far atoms' potentials.", "lab_check_and_known_error": "This kind missed its lab check for levels, sites and ionisation energies, and passed it for the type of doping. The levels were measured by tunnelling in Mo and W dichalcogenides on substrates, while these sheets are free, and are themselves uncertain by 0.1 to 0.35 eV. With spin–orbit shifts added, HSE06's one-electron levels missed 21 measured depths by 0.30 eV on average (14% of the gap, against a mark of 10%), mostly by being shallower, and ordered 87% of clearly different pairs rightly. Its charge transition levels missed 12 by 0.29 eV (15%), the screened hybrid's by 0.27 (14%), and both ordered only 55% rightly. HSE06 had the measured type of doping in 24 of 26 cases, and the site, shape or spin in 10 of 14, some of them measured on thicker crystals, and two hosts' ionisation energies missed by 3% on average. Before doubtful measurements were set aside those were 25 of 29, 10 of 15 and, for three hosts, 6%. No formation energy was checked against a measurement. In r²SCAN+rVV10, and mostly in Mo and W dichalcogenides, a cell about twice as large moved formation energies and levels by 0.02 eV on average (under 1% of the mean energy or gap), though a shallow carrier's can move by 0.2. In that functional VASP repeated 49 formation energies to 0.02 eV on average (0.7% of their mean size), and 99 levels to under 0.01 eV (0.3% of the gap). In 59 cases from across this kind, a search with three times the starts found an HSE06 state that was over 0.1 eV lower (4% of a typical gap) at 10 of 195 charges, by up to 0.85 eV, though at none in a Mo or W dichalcogenide.", "definitions": "A defect counts as named while its guests stay near their sites and no other atom leaves its own by most of a bond. Other defects of the same atoms, such as swaps, weren't searched in full. Charge transition levels are thermodynamic, between the lowest shapes and spins found at each charge, and include the weakly screened energy of charging a sheet in vacuum. Of the band gaps, only the screened hybrid's and G₀W₀'s have that energy too, so a level just beyond another method's edge (a negative depth) can be inside a free sheet's gap. The screened hybrid's depths can be a few tenths of an eV too large, as its gap is mostly wider than G₀W₀'s and lacks spin–orbit coupling. A substrate or a dielectric would narrow the gap, and make donors and acceptors shallower. A carrier spreads over the cell if its mean weight on the outer half of the atoms is over 60% of that on all. A charge that is only such a carrier isn't counted, and a method that doesn't hold a charge has no value for its levels. A defect that is positive at mid-gap acts as a donor, and one that is negative as an acceptor, while a neutral one may still be a deep trap. There two charges are given where a level lies within 0.1 eV, and a neutral defect's spread carrier counts as given up. The screening length is 2π times the in-plane polarisability. One-electron levels are Kohn–Sham eigenvalues above that method's valence band, aligned by the far atoms with no charge correction. They're among the ten bands on either side of the last filled one, less those that spread over the cell. Without spin or spin–orbit coupling each holds two electrons. HSE06's solid reservoirs have r²SCAN+rVV10's cells, which are scaled to its own minimum unless they hold layers, chains or molecules. In a limit that is rich in one of the host's elements, the monolayer sets the other's, and no further compound is considered. A method in which the monolayer is unstable against its elements has no such limits. Heights count from the bent sheet, and nearest atoms are in Å from the defect's middle, with z along the normal. Moments are Hirshfeld's. A small v is a vacancy.", "notes": ["Ga_Se(0) is counted, in r²SCAN+rVV10 and the runs that start from it, with a net spin of 3 μB and another shape. There: One Ga lies 0.25 Å outwards from a site of Se, with 3 W at 2.72 Å.", "Ga_Se(0) has another spin within 0.05 eV in HSE06, so its spin is undecided.", "In r²SCAN+rVV10 the level to the charge +2 lies well inside the valence band, and isn't listed."], "host_values": {"lattice_constants_Å": {"HSE06": [3.287], "r²SCAN+rVV10": [3.299], "rev-vdW-DF2": [3.304]}, "bonds_in_HSE06_Å": {"W–Se": [2.52]}, "band_gap_eV": {"HSE06": 2.08, "screened hybrid": 2.58, "r²SCAN+rVV10": 1.7, "rev-vdW-DF2": 1.6, "r²SCAN+rVV10 with spin–orbit coupling": 1.41, "G₀W₀ from r²SCAN, on HSE06's structure": 2.35}, "valence_band_from_the_vacuum_eV": {"HSE06": -5.47, "screened hybrid": -5.77, "r²SCAN+rVV10": -5.34, "rev-vdW-DF2": -5.31, "r²SCAN+rVV10 with spin–orbit coupling": -5.09}, "static_screening_length_in_r²SCAN+rVV10_Å": 44.1, "formation_energy_eV_per_formula_unit": {"HSE06": -1.94, "r²SCAN+rVV10": -1.62, "rev-vdW-DF2": -1.48}}, "formation_energy_when_neutral_eV": {"caution": "Some of these results are doubtful; see the notes after them.", "from solid Ga (Cmce) and solid Se (P3_121)": {"HSE06": 3.54, "r²SCAN+rVV10": 3.59, "rev-vdW-DF2": 3.46}, "on the two limits": "They are lower bounds, since a guest's own compounds with the host's elements may form first, which can raise them by several eV.", "W-rich, with Ga from solid Ga (Cmce)": {"HSE06": 2.57, "r²SCAN+rVV10": 2.78, "rev-vdW-DF2": 2.71}, "Se-rich, with Ga from solid Ga (Cmce)": {"HSE06": 3.54, "r²SCAN+rVV10": 3.59, "rev-vdW-DF2": 3.46}, "notes_on_the_results": {"caution": ["At the charge 0, r²SCAN+rVV10 has another shape or spin than HSE06, and rev-vdW-DF2 starts from that."]}}, "charge_with_the_Fermi_level_at_mid_gap": {"HSE06": "0 or -1", "screened hybrid": "0", "r²SCAN+rVV10": "0 or -1", "rev-vdW-DF2": "0 or -1"}, "charges_stable_within_the_gap": {"HSE06": [1, 0, -1], "screened hybrid": [1, 0, -1]}, "charge_transition_levels": [{"transition": "(+1/0)", "caution": "Some of these results are doubtful; see the notes after them.", "from_the_vacuum_eV": {"HSE06": -4.93, "screened hybrid": -4.99, "r²SCAN+rVV10": -5.03, "rev-vdW-DF2": -4.65, "r²SCAN+rVV10 with spin–orbit coupling": -4.98}, "above_the_valence_band_eV": {"HSE06": 0.55, "screened hybrid": 0.78, "r²SCAN+rVV10": 0.31, "rev-vdW-DF2": 0.66, "r²SCAN+rVV10 with spin–orbit coupling": 0.11}, "below_the_conduction_band_eV": {"HSE06": 1.53, "screened hybrid": 1.8, "r²SCAN+rVV10": 1.39, "rev-vdW-DF2": 0.94, "r²SCAN+rVV10 with spin–orbit coupling": 1.31}, "notes_on_the_results": {"caution": ["At the charge 0, r²SCAN+rVV10 has another shape or spin than HSE06, and rev-vdW-DF2 starts from that."]}}, {"transition": "(0/-1)", "caution": "Some of these results are doubtful; see the notes after them.", "from_the_vacuum_eV": {"HSE06": -4.34, "screened hybrid": -4.38, "r²SCAN+rVV10": -4.42, "rev-vdW-DF2": -4.55, "r²SCAN+rVV10 with spin–orbit coupling": -4.39}, "above_the_valence_band_eV": {"HSE06": 1.13, "screened hybrid": 1.39, "r²SCAN+rVV10": 0.92, "rev-vdW-DF2": 0.76, "r²SCAN+rVV10 with spin–orbit coupling": 0.7}, "below_the_conduction_band_eV": {"HSE06": 0.94, "screened hybrid": 1.19, "r²SCAN+rVV10": 0.78, "rev-vdW-DF2": 0.84, "r²SCAN+rVV10 with spin–orbit coupling": 0.72}, "notes_on_the_results": {"caution": ["At the charge 0, r²SCAN+rVV10 has another shape or spin than HSE06, and rev-vdW-DF2 starts from that."]}}, {"transition": "(-1/-2)", "from_the_vacuum_eV": {"HSE06": -2.9, "screened hybrid": -3.0, "r²SCAN+rVV10": -3.02, "rev-vdW-DF2": -3.03, "r²SCAN+rVV10 with spin–orbit coupling": -3.02}, "above_the_valence_band_eV": {"HSE06": 2.57, "screened hybrid": 2.76, "r²SCAN+rVV10": 2.33, "rev-vdW-DF2": 2.29, "r²SCAN+rVV10 with spin–orbit coupling": 2.07}, "below_the_conduction_band_eV": {"HSE06": -0.49, "screened hybrid": -0.19, "r²SCAN+rVV10": -0.62, "rev-vdW-DF2": -0.69, "r²SCAN+rVV10 with spin–orbit coupling": -0.65}}], "agreement_of_the_methods": "HSE06, r²SCAN+rVV10 and rev-vdW-DF2 agree on the sign of the formation energy from the elements, and span 0.13 eV, or 4% of the largest. HSE06, screened hybrid, r²SCAN+rVV10 and rev-vdW-DF2 agree on its charge at mid-gap, though a level lies close to there. From the vacuum, the 4 functionals' (+1/0) levels span 0.38 eV, or 18% of HSE06's gap. From the vacuum, the 4 functionals' (0/-1) levels span 0.21 eV, or 10% of HSE06's gap. From the vacuum, the 4 functionals' (-1/-2) levels span 0.13 eV, or 6% of HSE06's gap.", "states": [{"charge": 1, "method": "HSE06", "net_spin_μB": 0, "structure": "One Ga lies 1.14 Å outwards from a site of Se, with 3 W at 3.35 (×2) and 3.38 Å.", "Bader_charges_e": ["Ga +0.51"], "one_electron_levels_in_the_gap_eV": {"HSE06": ["1.27 (×2): empty, 63% on W, 29% on Se, 8% on Ga"], "r²SCAN+rVV10 with spin–orbit coupling": ["0.58 (×2): empty", "0.70 (×2): empty"]}, "charge_correction_eV": 0.77, "nearest_atoms": ["Ga -0.01 0.00 2.71", "W 0.01 -1.78 -0.14", "W -1.53 0.89 -0.14", "W 1.56 0.89 -0.14", "Se 1.60 2.75 1.59", "Se -1.57 2.75 1.59", "Se 1.60 -2.75 1.59", "Se 3.19 0.00 1.59", "Se -3.16 0.00 1.59", "Se -1.58 -2.75 1.59", "Se 0.01 0.00 -1.89"]}, {"charge": 0, "method": "HSE06", "net_spin_μB": 1, "structure": "One Ga lies 0.89 Å outwards and 0.08 Å sideways from a site of Se, with 3 W at 3.17 (×2) and 3.18 Å.", "largest_moments_μB": ["W 0.50", "W 0.24", "Ga 0.06"], "Bader_charges_e": ["Ga +0.38"], "one_electron_levels_in_the_gap_eV": {"HSE06": ["0.53: up, filled, 63% on W, 29% on Se, 7% on Ga", "1.51: up, empty, 63% on W, 27% on Se, 10% on Ga", "1.53: down, empty, 61% on W, 28% on Se, 10% on Ga", "1.60: down, empty, 62% on W, 27% on Se, 11% on Ga"], "r²SCAN+rVV10 with spin–orbit coupling": ["0.67: empty", "0.71: empty", "1.07: empty"]}, "nearest_atoms": ["Ga 0.00 0.00 2.48", "W 1.62 0.83 -0.11", "W 0.16 -1.80 -0.12", "W -1.52 0.95 -0.14", "Se 1.65 2.73 1.59", "Se -1.48 -2.75 1.59", "Se 3.27 -0.04 1.61", "Se -3.12 0.02 1.59", "Se 1.71 -2.78 1.61", "Se -1.54 2.78 1.60", "Se 0.05 0.00 -1.85"], "next_states_found": [{"higher_by_eV": {"HSE06": 0.04}, "net_spin_μB": 3, "structure": "One Ga lies 0.28 Å outwards from a site of Se, with 3 W at 2.74 Å."}, {"higher_by_eV": {"HSE06": 0.16}, "net_spin_μB": 1, "structure": "One Ga lies 0.16 Å inwards and 0.11 Å sideways from a site of Se, with 3 W at 2.48, 2.51 and 2.59 Å."}]}, {"charge": -1, "method": "HSE06", "net_spin_μB": 0, "structure": "One Ga lies 0.24 Å inwards from a site of Se, with 3 W at 2.49 Å.", "Bader_charges_e": ["Ga +0.24"], "one_electron_levels_in_the_gap_eV": {"HSE06": ["0.34 (×2): filled, 61% on W, 26% on Se, 13% on Ga", "2.04: empty, 43% on Ga, 32% on W, 25% on Se"], "r²SCAN+rVV10 with spin–orbit coupling": ["0.07 (×2): filled", "0.26 (×2): filled", "1.40 (×2): empty"]}, "charge_correction_eV": 0.71, "nearest_atoms": ["Ga 0.00 0.00 1.42", "W 0.00 -2.03 -0.03", "W 1.76 1.02 -0.03", "W -1.76 1.02 -0.03", "Se 0.00 0.00 -1.55", "Se -1.65 2.86 1.66", "Se -3.30 0.00 1.66", "Se 1.65 -2.85 1.66", "Se 3.30 0.00 1.66", "Se 1.64 2.86 1.66", "Se -1.66 -2.86 1.66"], "next_states_found": [{"higher_by_eV": {"HSE06": 0.27}, "net_spin_μB": 2, "structure": "One Ga lies 0.17 Å outwards and 0.08 Å sideways from a site of Se, with 3 W at 2.64 and 2.67 (×2) Å."}, {"higher_by_eV": {"HSE06": 0.35}, "net_spin_μB": 2, "structure": "One Ga lies 0.69 Å outwards from a site of Se, with 3 W at 3.02 Å."}]}, {"charge": -2, "method": "HSE06", "net_spin_μB": 1, "structure": "One Ga lies 0.07 Å outwards from a site of Se, with 3 W at 2.61 Å.", "largest_moments_μB": ["Ga 0.57", "W 0.07", "W 0.07", "W 0.07"], "Bader_charges_e": ["Ga +0.10"], "one_electron_levels_in_the_gap_eV": {"HSE06": ["0.78 (×2): up, filled, 58% on W, 26% on Se, 16% on Ga", "0.99: up, filled, 52% on Ga, 29% on W, 19% on Se", "0.92 (×2): down, filled, 58% on W, 26% on Se, 16% on Ga"], "r²SCAN+rVV10 with spin–orbit coupling": ["0.58 (×2): filled", "0.68 (×2): filled", "0.74: filled"]}, "charge_correction_eV": 3.04, "nearest_atoms": ["Ga 0.00 0.00 1.70", "W 0.00 -1.93 -0.06", "W 1.67 0.96 -0.06", "W -1.67 0.97 -0.06", "Se 1.63 -2.82 1.64", "Se -3.25 0.00 1.64", "Se -1.63 2.82 1.64", "Se 3.25 0.00 1.64", "Se 1.63 2.82 1.64", "Se -1.63 -2.82 1.64", "Se 0.00 0.00 -1.67"]}], "lowest_neutral_shapes_of_the_search": [{"method": "r²SCAN+rVV10, roughly, in the small cell", "above_the_lowest_eV": 0.0, "net_spin_μB": 3, "structure": "One Ga lies 0.26 Å outwards from a site of Se, with 3 W at 2.71 (×2) and 2.73 Å."}, {"method": "r²SCAN+rVV10, roughly, in the small cell", "above_the_lowest_eV": 0.03, "net_spin_μB": 1, "structure": "One Ga lies 0.85 Å outwards and 0.09 Å sideways from a site of Se, with 3 W at 3.12 (×2) and 3.14 Å."}, {"method": "r²SCAN+rVV10, roughly, in the small cell", "above_the_lowest_eV": 0.08, "net_spin_μB": 1, "structure": "One Ga lies 0.18 Å inwards and 0.08 Å sideways from a site of Se, with 3 W at 2.47, 2.53 and 2.55 Å."}], "run_times": ["r²SCAN+rVV10 single point in our DFT code (48 atoms): 18 s on 4 vCPUs (AMD EPYC).", "r²SCAN+rVV10 rough relaxations of the search, up to eight in turn, in our DFT code, 22 runs (48 atoms): 43 to 6,667 s each on 4 vCPUs (AMD EPYC, Intel Xeon).", "relaxations with a learned potential, and not DFT (48 atoms): 5 s on one shared H100.", "relaxations with the learned potential PET-MAD, and not DFT (48 atoms): 79 s on 16 vCPUs (AMD EPYC).", "r²SCAN+rVV10 single point in our DFT code, 6 runs (108 atoms): 33 to 133 s each on 16 vCPUs (AMD EPYC, Intel Xeon).", "r²SCAN+rVV10 relaxation in our DFT code, 10 runs (108 atoms): 46 to 497 s each on 16 vCPUs (AMD EPYC, Intel Xeon).", "HSE06 single point in our DFT code (108 atoms): 14 s on one H200.", "HSE06 relaxation in our DFT code, 7 runs (108 atoms): 186 to 1,203 s each on 16 vCPUs (AMD EPYC, Intel Xeon).", "HSE06 relaxation in our DFT code, 6 runs (108 atoms): 14 to 42 s each on one H200.", "HSE06 search for a lower electronic state in our DFT code, 3 runs (108 atoms): 42 to 47 s each on one H200.", "r²SCAN+rVV10 search for a lower electronic state in our DFT code, 5 runs (108 atoms): 246 to 575 s each on 16 vCPUs (AMD EPYC, Intel Xeon).", "screened hybrid single point in our DFT code (108 atoms): 24 s on one H100.", "screened hybrid single point with a search for a lower electronic state in our DFT code, 3 runs (108 atoms): 38 to 116 s each on one H200.", "rev-vdW-DF2 single point in our DFT code (108 atoms): 27 s on 16 vCPUs (AMD EPYC).", "rev-vdW-DF2 relaxation with a search for a lower electronic state in our DFT code, 4 runs (108 atoms): 48 to 309 s each on 16 vCPUs (AMD EPYC, Intel Xeon).", "r²SCAN+rVV10 spin–orbit single point in our DFT code (108 atoms): 14 s on one H100.", "r²SCAN+rVV10 spin–orbit single point with a search for a lower electronic state in our DFT code, 3 runs (108 atoms): 18 to 37 s each on one H200.", "HSE06 search for a lower electronic state in our DFT code, 2 runs (108 atoms): 951 to 1,141 s each on 32 vCPUs (AMD EPYC, Intel Xeon).", "screened hybrid single point with a search for a lower electronic state in our DFT code (108 atoms): 5,144 s on 32 vCPUs (Intel Xeon).", "r²SCAN+rVV10 spin–orbit single point with a search for a lower electronic state in our DFT code (108 atoms): 524 s on 32 vCPUs (AMD EPYC)."]}